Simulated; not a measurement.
{"fragment": "Ir(MeCp)(chd)", "formula": "IrC12H15", "covered_by": "CO*, 14 in the cell, or 7.7 a nm²", "abbreviations": {"MeCp": "methylcyclopentadienyl, C6H7", "chd": "1,3-cyclohexadiene, C6H8"}, "face": "Ir(211)", "about": "Part of a network of reactions for the thermal atomic layer deposition of Ir on itself. The slab was cut from the crystal at rev-vdW-DF2's lattice (a = 3.859 Å), and is 8.5 Å thick, with its lowest 50% of atoms held. It has (111) terraces three atoms wide, between (100) steps. In rev-vdW-DF2's tests of this slab with Cl, CO and an adatom, a finer k-mesh than the energies' moved an energy of adsorption by up to 0.008 eV (0.4%), a wider cell (where the site was the same) by 0.009 eV (0.5%), and more held layers by 0.02 eV (1.2%), where the percentages are of those energies' mean size.", "method": "Plane-wave PAW DFT in our DFT code. rev-vdW-DF2 made the structures and vibrations, from starts that learned potentials proposed, and r²SCAN+rVV10, optB88-vdW and RPBE are single points on those structures. optB88-vdW is close kin to rev-vdW-DF2, so their agreement shows little. RPBE has no dispersion, so it binds large fragments too weakly, to the slab and to each other. A star marks what is adsorbed. Energies are electronic, with no zero-point energy unless they say so. PET-MAD ran with D3 dispersion. The slab is Ir120, with its lowest 60 atoms held, in a cell of 1.82 nm² by 30 Å, with a dipole correction. Its k-mesh is 2×2 shifted for structures and 2×2 shifted for energies, which are extrapolated from a Gaussian smearing of 0.2 eV. Each energy had a search for lower electronic states. rev-vdW-DF2's also tested for a magnet, and the other methods have spin only where it found one. In a bond or a structure the slab's atoms are marked (s) and the layer's (l), and z is from the slab's highest atom under the layer alone. Atoms count as bonded within 1.22 times the sum of their covalent radii plus 0.1 Å, and hollows of different stacking aren't told apart. Wavenumbers are with the slab held still, so by the reduced mass the stretch of a bond to one of its atoms is too low, by up to about half where that atom is much the lighter. The layer is held still too, so the stretch of a heavy atom's bond to one of its light atoms can be several times too low. The layer's copies are spectators, and whatever the equation names is added to them. Every structure has that same count, which stay whole on the slab but are arranged anew, and its energy is taken against the layer alone, as its own search arranged it, which needn't be the lowest way. What is added can squeeze the spectators into the rest of a small cell, which can cost more than on a wide face at this coverage. Only a metal atom that is added, bare or in a complex, may bond to spectators, and not if one of its ligands is their like. Any other bond to one counts as another species, and so as another step. Whether such a layer would form, or last at a process's temperature, isn't tested here.", "the_layer_alone_in_rev-vdW-DF2": {"copies_by_their_bonds": {"C to 1 Ir": 14}}, "known_errors": ["Against 9 binding energies of H, O and small molecules on Ru, Rh and Ir, derived from measurements, the mean absolute error was 0.33 eV (29% of the mean size) in rev-vdW-DF2, 0.49 (43%) in r²SCAN+rVV10, 0.33 (29%) in optB88-vdW and 0.29 (25%) in RPBE. In rev-vdW-DF2, all of them were too strong. RPBE's error is mostly that of NH₃ and two alkanes, which it binds too weakly or not at all. In rev-vdW-DF2, 7 differences between them of over 0.2 eV (0.61 on average) were 25% off, and 100% had the right sign. So rev-vdW-DF2 missed our pass mark (0.2 eV and 25%, with differences under 50% off and 85% right in sign). Trends between faces are barely tested. No measured case had a halogen, a precursor or a large ligand, or was on Mo or a compound.", "In all 26 whole reactions that were checked against tabulated enthalpies (of metal halides, carbonyls and RuO₄), all four methods put the way from the gaseous precursor to the film too far uphill, by a mean 1.6 to 1.9 eV a molecule (47% to 57% of the mean size). Their spread doesn't show this error, and how it's shared among the steps is unknown.", "That check is of clean faces. Among spectators only two values were checked, water's binding among O on Ru and CO's barrier to burning among O on Rh (with 0.44 of a layer, against the measured 0.5), and the mean absolute error was 0.18 eV (20% of the mean size) in rev-vdW-DF2, 0.33 (37%) in r²SCAN+rVV10, 0.18 (21%) in optB88-vdW and 0.27 (30%) in RPBE. These are too few for a pass.", "A lower arrangement may exist. A fragment that is no step's reactant has seldom had such a start.", "Of 161 random states and tops on covered faces, a search twice as long from another seed found one lower by over 0.1 eV for 29 (18%), by 1.12 eV at most, and only a higher one for 25. It found one for 1 of the 2 that had none.", "In 14 random cases with no spin in the narrower cells, VASP's r²SCAN+rVV10 gave the saddles' heights over their two ends within 0.008 eV of this program's on average (1.0% of their mean size), and 0.04 eV at worst."], "search": "The learned potential PET-MAD relaxed 56 starts, and then 32 changes to the lowest. The starts brought the free molecule down onto the layer or into a hole in it, or took its poses from the clean face, so a lower form may lie behind a barrier. Another learned potential relaxed the lowest again. DFT relaxed 6 of the proposed structures. The given state is from one that was taken from the path of a step.", "reaction": "Ir(MeCp)(chd)(g) → Ir(MeCp)(chd)*", "its_energy_eV": {"covered": {"r²SCAN+rVV10": -2.62, "optB88-vdW": -1.71, "RPBE": 3.39, "signs": "differ, but only by RPBE's"}, "clean": {"rev-vdW-DF2": -4.9, "r²SCAN+rVV10": -5.58, "optB88-vdW": -4.77, "RPBE": -1.95}}, "rise_from_the_clean_face_eV": {"r²SCAN+rVV10": 2.96, "optB88-vdW": 3.07, "RPBE": 5.34, "signs": "agree"}, "in_rev-vdW-DF2": {"bonded": "Ir to 5 Ir; C to 1 Ir (×7)", "bonded_on_the_clean_face": "Ir to 5 Ir; C to 1 Ir (×7)", "bonds_to_the_slab_Å": {"Ir1–Ir(s)": [2.56, 2.6, 2.65, 2.69, 2.84], "C6–Ir(s)": [2.25], "C9–Ir(s)": [2.18], "C11–Ir(s)": [2.18], "C13–Ir(s)": [2.19], "C15–Ir(s)": [2.19], "C17–Ir(s)": [2.36], "C19–Ir(s)": [2.24]}, "own_bonds_Å": {"C2–C6": 1.5, "Ir1–C7": 2.3, "C6–C7": 1.52, "C7–C9": 1.51, "C9–C11": 1.44, "C6–C13": 1.44, "C11–C13": 1.47, "C15–C17": 1.45, "C17–C19": 1.41, "C19–C21": 1.52, "C21–C24": 1.53, "Ir1–C27": 2.12, "C15–C27": 1.49, "C24–C27": 1.53}, "bader_charge_e": 0.09, "bader_charges_e": {"Ir1": 0.2, "C2": 0.04, "C6": -0.06, "C7": -0.14, "C9": -0.09, "C11": -0.09, "C13": -0.09, "C15": -0.1, "C17": -0.08, "C19": -0.08, "C21": 0.05, "C24": 0.05, "C27": -0.12}, "work_function_eV": {"the_layer_alone": 6.36, "with_it": 5.46}, "wavenumbers_cm-1": "98 113 127 138 144 159 163 184 197 208 228 249 288 308 318 377 382 397 407 447 518 541 571 572 585 621 731 742 801 812 828 847 853 859 889 894 921 922 947 964 969 974 997 998 1005 1043 1055 1059 1096 1127 1154 1159 1190 1199 1210 1269 1293 1297 1312 1313 1329 1353 1370 1387 1407 1415 1425 1439 1445 2893 2919 2952 2957 2961 2971 2974 2994 3071 3077 3092 3105 3108 3114 3183", "to_the_nearest_spectators_Å": ["H18–C(l) 2.19", "H16–O(l) 2.21", "H5–C(l) 2.29"], "structure_Å": "Ir1 0.00 0.00 0.68; C2 1.73 2.84 2.50; H3 0.84 3.01 1.89; H4 1.39 2.50 3.49; H5 2.24 3.80 2.63; C6 2.59 1.76 1.89; C7 1.95 0.38 1.84; H8 1.48 0.23 2.83; C9 3.13 -0.55 1.79; H10 3.00 -1.58 2.12; C11 4.35 0.19 2.03; H12 5.25 -0.21 2.50; C13 4.01 1.62 2.07; H14 4.65 2.35 2.58; C15 -2.00 -1.24 2.17; H16 -2.31 -2.18 2.63; C17 -3.05 -0.24 2.10; H18 -4.07 -0.59 2.14; C19 -2.82 1.14 2.33; H20 -3.73 1.70 2.53; C21 -1.60 1.59 3.12; H22 -0.96 2.25 2.51; H23 -1.95 2.20 3.97; C24 -0.81 0.39 3.63; H25 0.16 0.70 4.03; H26 -1.36 -0.06 4.49; C27 -0.67 -0.70 2.56; H28 0.02 -1.50 2.87; Ir(s) 0.08 -1.31 -1.56; Ir(s) -0.50 1.39 -1.51; Ir(s) 1.93 0.49 -0.91; Ir(s) -1.99 -1.68 0.02; Ir(s) -2.61 0.94 0.11; Ir(s) 3.69 2.22 -0.01; Ir(s) 4.26 -0.42 -0.07; C(l) -5.68 -1.16 0.77; O(l) -4.19 -3.31 2.34; C(l) 3.98 4.97 1.70"}, "doubts": ["Some of these results are doubtful; see the notes after them."], "notes_on_the_results": {"doubts": ["Ir(MeCp)(chd)* has a ring that lies on the surface, and holds its Ir by only one carbon, so it's well on the way to splitting.", "Ir(MeCp)(chd)* on the clean face has a ring that lies on the slab, and holds its Ir by only one carbon, so it's well on the way to splitting.", "In rev-vdW-DF2 1 of 4 starts of Ir(MeCp)(chd)* on the clean face didn't stay as they were. The lowest of those became Ir(chd)* + (MeCp)*, 0.50 eV above the given state, which may be short-lived."]}, "run_times": ["a search for a fragment's layers with the learned potential PET-MAD (196 atoms): 5,091 s on 16 vCPUs (AMD EPYC).", "anneals by molecular dynamics, and relaxations with a learned potential, and not DFT (148 atoms): 40 s on one shared H100.", "relaxations with a learned potential, and not DFT, 2 runs (148 to 176 atoms): 1 to 2 s each on one shared H100.", "rev-vdW-DF2 relaxation of a slab in our DFT code, 10 runs (148 to 176 atoms): 504 to 2,095 s each on 16 vCPUs (AMD EPYC, Intel Xeon).", "rev-vdW-DF2 single point on a slab in our DFT code, with a search for lower electronic states, 6 runs (148 to 176 atoms): 121 to 1,801 s each on 16 vCPUs (AMD EPYC, Intel Xeon).", "a search for a fragment's poses with the learned potential PET-MAD (148 atoms): 3,500 s on 16 vCPUs (Intel Xeon).", "a search for a fragment's poses among spectators with the learned potential PET-MAD (176 atoms): 3,000 s on 16 vCPUs (Intel Xeon).", "r²SCAN+rVV10 single point on a slab in our DFT code, with a search for lower electronic states, 4 runs (148 to 176 atoms): 468 to 937 s each on 16 vCPUs (Intel Xeon).", "optB88-vdW single point on a slab in our DFT code, with a search for lower electronic states, 4 runs (148 to 176 atoms): 105 to 264 s each on 16 vCPUs (AMD EPYC, Intel Xeon).", "RPBE single point on a slab in our DFT code, with a search for lower electronic states, 4 runs (148 to 176 atoms): 79 to 222 s each on 16 vCPUs (AMD EPYC, Intel Xeon).", "a run of our DFT code that needed more memory, 2 runs (176 atoms): 1,160 to 1,705 s each on 16 vCPUs (Intel Xeon).", "rev-vdW-DF2 single point on a slab in our DFT code, with a search for lower electronic states, 2 runs (176 atoms): 400 to 444 s each on 32 vCPUs (AMD EPYC, Intel Xeon).", "rev-vdW-DF2 force constants of an adsorbate by finite differences in our DFT code, 5 runs (176 atoms): 1,629 to 2,631 s each on 16 vCPUs (AMD EPYC, Intel Xeon).", "rev-vdW-DF2 relaxation with a molecule's height held in our DFT code, with the learned potential PET-MAD choosing the steps (176 atoms): 1,090 s on 16 vCPUs (AMD EPYC)."]}